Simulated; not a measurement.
{"formula": "K3Ti2TaO8", "space_group": "P-3m1", "property": "spin–orbit splittings at the band edges", "method": {"name": "r²SCAN with spin–orbit coupling", "program": "dft", "known_error": "In our tests on 11 semiconductors with no atom heavier than tellurium, r²SCAN's split-off energies were typically 5% under the measured ones (in Carrier and Wei, arXiv:cond-mat/0403409), while its gaps are usually too narrow, and its spin splittings have had only one test against measurement (Sakano et al., arXiv:1205.3005)."}, "notes": ["The bands, and so the gap, were made self-consistent with spin–orbit coupling, with no atom moved.", "The crystal has an inversion, which with time reversal keeps every level twofold, so no band's spins are split.", "The remaining notes are on the crystal's structure and ground state.", "In a wide-gap oxide of Ti, V, Nb, Ta, Mo or W, the gap in r²SCAN is typically 0 to 15% below the measured edge of absorption, by our tests."], "structure": {"cell": {"a": 5.798, "c": 7.448}, "sites": [["K", "1a", 0, 0, 0], ["K", "2d", "1/3", "2/3", 0.3138], ["Ti", "2d", "1/3", "2/3", 0.7489], ["Ta", "1b", 0, 0, 0.5], ["O", "2d", "1/3", "2/3", 0.9759], ["O", "6i", 0.1608, 0.8392, 0.6557]], "relaxed_in": "r²SCAN", "starting_structure": "a calculated one from the Alexandria database"}, "values": {"r²SCAN_gap_without_the_coupling_eV": 3.47, "r²SCAN_gap_with_the_coupling_eV": 3.38, "valence_top_at": "M", "conduction_bottom_at": "Γ", "valence_spin_splitting_meV": 0, "valence_spin_splitting_coefficient_α_eV_Å": 0, "conduction_spin_splitting_meV": 0, "conduction_spin_splitting_coefficient_α_eV_Å": 0}, "ground_state": {"method": "r²SCAN", "program": "dft", "energy_above_hull_meV_per_atom": 52, "magnetic_order": "none"}, "notes_on_the_results": {"notes": ["Without the coupling, neither edge is a threefold level that lies clear of the other bands, so no split-off energy is given."]}, "run_times": {"this_property": ["r²SCAN+SOC single point with band energies (14 atoms, 48 k-points, with a search for the band edges over many further k-points): 7 s on 16 vCPUs (Intel Xeon)."]}}